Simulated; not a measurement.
{"formula": "CoPt2", "space_group": "Immm", "property": "relaxed structure and formation energy", "method": {"name": "r²SCAN", "program": "our DFT code", "known_error": "On magnetic metals in our tests, it missed measured formation enthalpies by 0.08 eV per atom and volumes by 2% on average. Its competing phases and elements may have used any of our builds. Put on one zero, their energies agreed within 0.13 meV per atom in nine of ten, but about one magnetic run in fifty ended in another state."}, "notes": ["A learned potential took the relaxation's first steps, and DFT finished it. No distortion of lower symmetry was looked for, except any that an order of spins or orbitals brings, so the crystal may be unstable against one.", "The values with spin–orbit coupling rest on a further run, with no atom moved and the spins started along c. All the others leave it out. In our tests on six compounds, our DFT code and VASP differed by 0.01 eV per atom on average in the coupling's effect on the formation energy.", "The hull is built from a list of measured and predicted phases of these elements, in the same method. Most of those were relaxed by a learned potential and then loosely by DFT, which in a few left the potential's cell as it was.", "In our tests the cohesive energies of 22 transition metals missed by 0.4 eV per atom on average, and a compound carries its elements' errors in proportion.", "The states at the Fermi level are averaged over about 0.1 eV.", "The formation energy is relative to ferromagnetic fcc Co (lower in r²SCAN than its usual form) and fcc Pt.", "r²SCAN puts the magnetic metals Cr, Fe and Co too low in energy beside many of their compounds, so one that has been made can seem unstable, most of all where that element is among its competing phases. In our tests, the formation energies of CoSb, Co₂P, Zr₂Co, HfCo₂, FeGe, FeSi and Cr₃Si lay about 0.1 to 0.2 eV per atom above measured ones, but those of Pt's alloys with Cr or Fe (CrPt₃, FePt, FePt₃ and Fe₃Pt) lay about as far below.", "r²SCAN can give a metal moments that are too large, or that the real one lacks, and can choose the wrong order."], "values": {"formation_energy_eV_per_atom": -0.101, "energy_above_hull_meV_per_atom": 51, "cohesive_energy_eV_per_atom": 5.46, "band_gap_eV": 0.0, "states_at_fermi_level_per_eV_per_atom": 0.66, "unenhanced_sommerfeld_coefficient_mJ_per_K2_per_mol_of_atoms": 1.56, "density_g_per_cm3": 17.64, "volume_Å3_per_atom": 14.09, "magnetic_order": "ferromagnetic", "kind_of_order_is_decided_in_this_method": true, "net_moment_μB_per_formula_unit": 2.77, "formation_energy_with_spin_orbit_eV_per_atom": -0.088, "band_gap_with_spin_orbit_eV": 0.0, "states_at_fermi_level_with_spin_orbit_per_eV_per_atom": 0.75, "dimensions_of_bonding": 3, "is_polar": false, "nearest_neighbours_Å": {"Pt–Pt": 2.66, "Co–Pt": 2.68}, "neighbours": {"Co": "10 Pt (8 at 2.68 and 2 at 2.80 Å) and 2 Co at 2.71 Å [cuboctahedron]", "Pt": "7 Pt (1 at 2.66, 2 at 2.71 and 4 at 2.75 Å) and 5 Co (4 at 2.68 and 1 at 2.80 Å) [cuboctahedron]"}, "lowest_mixture_of_other_formulas": [{"formula": "Co3Pt5", "space_group": "P4/mmm", "share_of_atoms": 0.727, "formation_energy_eV_per_atom": -0.149, "structure_is_from": "Alexandria"}, {"formula": "Co2Pt7", "space_group": "Fmmm", "share_of_atoms": 0.273, "formation_energy_eV_per_atom": -0.123, "structure_is_by_analogy": true}], "energy_above_that_mixture_meV_per_atom": 40}, "structure": {"cell": {"a": 2.708, "b": 3.774, "c": 8.272}, "sites": [["Co", "2a", 0, 0, 0], ["Pt", "4i", 0, 0, 0.3391]], "relaxed_in": "r²SCAN", "before_relaxation": {"source": "a calculated one from the Alexandria database", "space_group": "Immm", "cell": {"a": 2.725, "b": 3.806, "c": 8.293}, "sites": [["Co", "2a", 0, 0, 0], ["Pt", "4i", 0, 0, 0.339]]}}, "notes_on_the_results": {"notes": ["The crystal lies 51 meV per atom above another structure of this formula, one from Alexandria in space group I4/mmm. That structure has a formation energy of −0.152 eV per atom and 14.0 Å³ per atom, and is listed with 3 atoms in its primitive cell. On its own mesh of k-points, that structure's gap is zero in r²SCAN."]}, "run_times": {"relaxation_and_ground_state": ["The learned potential PET-OMat, first guess at the structure, which DFT may not use (3 atoms): 10 s on 4 vCPUs (AMD EPYC).", "Our DFT code, r²SCAN single point, 10 runs: from 7 s (3 atoms, 192 k-points, spin-polarised) to 26 s (6 atoms, 990 k-points, spin-polarised) on 4 vCPUs (AMD EPYC), summing to 2.8 min.", "Our DFT code, r²SCAN single point, 5 runs (12 atoms, spin-polarised): from 12 s (288 k-points, light settings) to 31 s (520 k-points) on 16 vCPUs (AMD EPYC), summing to 91 s.", "Our DFT code, r²SCAN relaxation (3 atoms, 960 k-points, spin-polarised, 5 steps): 21 s on 4 vCPUs (AMD EPYC).", "Our DFT code, r²SCAN relaxation, 6 runs (spin-polarised): from 10 s (6 atoms, 420 k-points, 5 steps) to 25 s (12 atoms, 520 k-points, 3 steps) on 16 vCPUs (AMD EPYC), summing to 1.8 min.", "Our DFT code, r²SCAN single point with band energies (3 atoms, 4,608 k-points, bands at 711 k-points, spin-polarised): 11 s on 16 vCPUs (AMD EPYC).", "Our DFT code, r²SCAN single point with density of states (3 atoms, 3,087 k-points, spin-polarised): 16 s on 16 vCPUs (AMD EPYC).", "Our DFT code, r²SCAN+SOC single point with density of states (3 atoms, 3,087 k-points): 36 s on 16 vCPUs (AMD EPYC).", "Together these used 83 vCPU-minutes."]}}